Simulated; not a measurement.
{"formula": "La2Au3Zn6", "space_group": "P-62m", "property": "Mössbauer parameters", "of": {"nucleus": "197Au"}, "method": {"name": "r²SCAN", "program": "dft", "known_error": "Those of linear gold(I) were 11 to 38% too small, and those of square-planar gold(III) up to 1.9 mm/s off, most of all where the measured one is near zero."}, "notes": ["Spin–orbit coupling is left out, which can move the gradients at and beside Au. In our tests it moved some heavy elements' by next to nothing, and Bi's in Bi₂Se₃ by over half.", "The line was fitted to shifts from −1.47 to +2.45 mm/s, so one outside that range may be further off."], "structure": {"cell": {"a": 7.693, "c": 4.305}, "sites": [["La", "2c", "1/3", "2/3", 0], ["Au", "3g", 0.3925, 0, 0.5], ["Zn", "3f", 0.1886, 0, 0], ["Zn", "3g", 0.7365, 0, 0.5]], "relaxed_in": "r²SCAN", "starting_structure": "a calculated one from the Alexandria database"}, "values": {"sites": {"Au": {"isomer_shift_mm_per_s": null, "quadrupole_splitting_mm_per_s": 3.12, "Vzz_1e21_V_per_m2": 29.3, "asymmetry": 0.11, "Vzz_axis": "at right angles to c"}}}, "ground_state": {"method": "r²SCAN", "program": "dft", "energy_above_hull_meV_per_atom": 51, "magnetic_order": "none"}, "notes_on_the_results": {"notes": ["The parameters are for atoms at rest. Velocities are for the γ ray of 77.3 keV. The splitting has the sign of eQVzz, for the ground level's tabulated quadrupole moment Q of +547 mb (Stone, IAEA, INDC(NDS)-0833, 2021).", "At Au the isomer shift comes out as +5.52 mm/s.", "By Löwdin's projections in the DFT code, Au's d orbitals hold 9.68 electrons, and dxy + dx²−y² − (dxz + dyz)/2 − dz² is +0.01, with z along the axis of Vzz. These counts move charge from anions to cations, so they compare only between sites with like neighbours, and to about 0.03 electron. A positive imbalance makes Vzz more positive, but uneven p orbitals, which aren't counted, often outweigh it.", "The isomer shift is against a source in Pt, from the density at the nucleus by a straight line that is fitted to the measured shifts of 12 sites. It misses those by nearly a fifth of their range, so the shift isn't given as a value."]}, "run_times": {"this_property": ["r²SCAN single point with electric field gradients (11 atoms, 1,215 k-points): 1.8 min on 4 vCPUs (Intel Xeon).", "r²SCAN single point with electric field gradients on a coarser k-mesh as a check (11 atoms, 588 k-points): 71 s on 4 vCPUs (Intel Xeon).", "r²SCAN single point (11 atoms, 588 k-points): 56 s on 4 vCPUs (AMD EPYC).", "Together these used 16 vCPU-minutes."]}}